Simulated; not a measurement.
{"material": "amorphous Hf₇₀Ba₃₀ oxide", "nominal_atomic_percent": {"Ba": 11.11, "Hf": 25.93, "O": 62.96}, "how_its_cells_were_made": "The learned potential PET-MAD-S 1.6 cooled 6 melts of about 100 atoms (starting temperature 4400 to 4500 K) at 96 to 99 K/ps, with its pressure corrected to DFT's, to 45% of their starting temperature, and then to 300 K in a few ps. VASP, in r²SCAN+rVV10 without spin, then relaxed each glass's atoms and volume at 0 K. Springs kept the hot anions from pairing. So fast a quench leaves more disorder than a real glass has, and the composition may really crystallise or unmix.", "cell": "Number 5 of 6. One cell's values scatter about the glass's.", "atoms_in_the_cell": {"Ba": 11, "Hf": 26, "O": 63}, "structure": {"method": "A learned potential's quench, last relaxed in r²SCAN+rVV10 by our DFT code.", "cubic_cell_side_angstrom": 11.411, "positions_angstrom": {"Ba": [[2.3, 2.36, 0.05], [4.14, 2.95, 8.15], [2.68, 10.6, 6.04], [4.41, 10.49, 9.98], [5.82, 4.93, 5.24], [10.67, 6.43, 4.19], [6.04, 8.13, 3.7], [0.96, 10.97, 2.37], [3.46, 6.54, 9.54], [11.4, 6.02, 11.14], [9.86, 10.3, 5.26]], "Hf": [[10.03, 1.66, 10.73], [8.45, 6.69, 6.97], [9.52, 8.62, 0.82], [6.63, 0.82, 5.16], [11.26, 7.71, 8.04], [11.04, 3.24, 2.6], [2.52, 5.73, 6.13], [4.76, 11.27, 2.57], [2.57, 8.06, 3.78], [8.04, 5.7, 1.35], [8.0, 2.46, 2.61], [0.99, 2.53, 5.84], [0.21, 0.38, 8.22], [9.1, 9.98, 9.28], [6.43, 2.09, 11.13], [7.52, 10.87, 1.37], [7.02, 7.09, 10.0], [7.56, 1.38, 8.1], [9.17, 3.09, 5.7], [5.03, 4.74, 1.01], [0.84, 9.65, 10.6], [0.55, 3.56, 8.59], [6.35, 9.22, 7.3], [3.27, 2.39, 3.69], [8.76, 4.38, 9.11], [2.28, 5.22, 2.42]], "O": [[3.85, 7.23, 5.09], [8.15, 10.07, 11.07], [9.53, 6.92, 1.94], [5.93, 1.65, 6.79], [2.29, 10.45, 0.17], [5.68, 0.51, 0.65], [8.4, 5.35, 10.82], [4.13, 4.18, 2.9], [8.46, 1.1, 6.09], [10.44, 3.71, 10.02], [4.68, 0.99, 4.32], [10.0, 7.79, 6.34], [9.49, 0.67, 8.81], [5.63, 5.99, 10.98], [4.62, 10.02, 7.42], [0.09, 8.84, 0.96], [7.45, 10.69, 8.17], [1.45, 7.21, 7.02], [0.22, 0.45, 6.25], [6.84, 7.51, 6.14], [10.07, 8.36, 10.21], [10.69, 11.01, 10.64], [7.32, 2.88, 4.47], [10.75, 9.76, 8.01], [8.31, 1.33, 0.79], [3.65, 9.81, 3.45], [5.94, 1.29, 9.37], [8.07, 3.31, 7.47], [4.08, 5.32, 7.26], [6.8, 3.55, 1.25], [1.75, 6.04, 4.24], [7.34, 5.72, 8.45], [9.68, 1.83, 3.45], [8.69, 5.15, 5.65], [8.15, 8.26, 8.44], [7.7, 7.6, 0.41], [9.17, 4.17, 2.28], [6.89, 0.66, 3.02], [10.62, 2.74, 7.11], [3.07, 5.03, 0.59], [11.02, 3.59, 4.66], [9.01, 9.91, 2.31], [8.12, 2.56, 9.94], [10.14, 5.93, 8.37], [0.92, 9.04, 4.25], [4.81, 3.23, 11.02], [6.77, 10.25, 5.46], [0.42, 1.76, 9.73], [6.34, 5.87, 2.38], [3.34, 1.09, 2.04], [2.76, 7.18, 2.07], [1.1, 4.49, 6.86], [11.1, 2.03, 0.99], [1.7, 10.67, 8.86], [2.92, 3.53, 5.36], [5.97, 9.76, 1.89], [1.91, 4.41, 9.64], [1.75, 2.0, 7.68], [5.63, 8.26, 9.2], [1.8, 1.28, 4.44], [0.3, 5.11, 2.02], [1.18, 7.86, 9.66], [1.69, 3.15, 2.59]]}}, "density": {"method": "The volume that VASP's r²SCAN+rVV10 gave after the learned potential's quench.", "known_error": "It was 4% from the measured density (root mean square) in 45 oxide glasses and dense films.", "g_per_cm3": 8.0}, "thermal_conductivity": {"method": "Calculated by the harmonic theory of Allen and Feldman, in r²SCAN+rVV10 without spin, by our plane-wave PAW DFT code. That relaxed the cell's atoms again at its volume, to 0.003 eV/Å, and found its force constants by perturbation theory, at 500 eV and Γ. They were interpolated to 4×4×4 wavevectors, with the long-ranged forces of the Born charges. A mode's diffusivity sums its couplings to the others by the heat flux, and we gave that sum's delta function a Gaussian's standard deviation of 0.95 meV, which is four spacings of the lower half of the modes. The modes have Bose–Einstein statistics, and the structure is frozen at every temperature. Anharmonicity, the long free paths of sound waves, any electrons' heat and a film's interfaces are left out.", "known_error": "It usually reads low, and it failed its check on films. For about 55 bulk oxide glasses at room temperature, it gave a median 0.8 of the measured value, and 0.65 to 1.1 for eight in ten. About a quarter of those were measured as diffusivities, which we multiplied by our own heat capacities. For 19 oxide and nitride films the median was 0.8 too, but that range was 0.5 to 1.6, and it predicted the changes between one laboratory's films no better than assuming none. In–Zn and In–Ga–Zn oxides read 0.45 to 0.75, and no oxide of Hf or Zr could be checked. Other temperatures are nearly unchecked, and the cold values can be much lower still, as Si₃N₄'s was at 100 K.", "at_300_k_w_per_m_k": 0.633, "along_x_y_and_z_at_300_k_w_per_m_k": [0.58, 0.666, 0.654], "by_temperature_w_per_m_k": {"100 K": 0.348, "150 K": 0.457, "200 K": 0.537, "250 K": 0.593, "300 K": 0.633, "400 K": 0.682, "500 K": 0.709, "600 K": 0.725}}, "dielectric_response": {"method": "Perturbation theory in r²SCAN+rVV10 by our DFT code, on a shifted 2×2×2 mesh, with the ions' part from the harmonic modes at Γ. One soft mode can dominate that part in a cell.", "known_error": "These weren't themselves checked against measurements. In 356 oxide cells both constants were a median 2% above those of a method in VASP, whose static constant erred by about 25% against measured oxides. That one was 1.6 to 1.8 times too high for five of nine films with much La or Zr, and only 0.4 to 0.6 of the four highest measured constants, those of Nb₂O₅, SrTa₂O₆, LaLuO₃ and a bismuth borate.", "electronic_dielectric_constant": 3.92, "static_dielectric_constant": 17.0, "mean_born_charges_e": {"Ba": 2.82, "Hf": 4.66, "O": -2.41}}, "run_times": ["r²SCAN+rVV10 relaxation, perturbation theory with a field and Allen–Feldman sums in our DFT code (100 atoms): 1,126 s on 16 vCPUs (AMD EPYC)."]}